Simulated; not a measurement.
{"series": "Metals under a silica sheet that faces them with 4 hydroxyl groups", "what_changes": "the metal, and with it the sheet's lattice", "about": "These values are gathered from the members' own records, and the series may have further members that aren't given here. A pair of members is compared in the methods that have both. The methods disagree on it if two put it in opposite orders, each by more than any stated margin, and it's otherwise too close to tell if one is within that margin. Signs are counted likewise. A percentage is null where the mean size is within the margin. Agreement between methods doesn't show that they're right.", "quantities": [{"quantity": "the work of adhesion, in J/m²", "methods_and_checks": ["One (111) layer of cristobalite, Si8O12 in a cell, with four methyl groups on its far side, stands for a low-k film. It takes the lattice of a slab of four metal layers, of which two are held. A real film is amorphous, porous and thicker, and a deposited metal can react with it. Plane-wave PAW calculations in the DFT code, at 0 K and with no zero-point energy, in a cell 30 Å high with a dipole correction, and a smooth cutoff centred on 570 eV. The structures were relaxed in r²SCAN+rVV10, with 3×3 k-points and 0.25 eV of Gaussian smearing. The values are single points on those, at that lattice. The functionals have 4×4 or 5×5 k-points and 0.2 eV of Gaussian smearing, extrapolated to none, and a search for lower electronic states. The RPA is on PBEsol's orbitals, without spin, on 3×3 k-points with 0.1 eV of Fermi–Dirac smearing and a screening cutoff of 200 eV. This sort has had no lab check, as a brief search found no measured work of adhesion on a low-k film. The nearest value that we have, compared after ours were known, is 0.8 J/m² for solid Cu on SiO2 at 500 °C (Furuya 1995, doi:10.1063/1.360604, from its abstract). For Cu under the hydroxylated sheet the RPA is 82% below that, and r²SCAN+rVV10 63%, though that silica's surface groups are unknown to us."], "members": [{"member": "Cu(111) under a silica sheet that faces it with 4 hydroxyl groups", "note": "In RPBE+D4 the DFT code warned of dispersion_reference_change. In RPA the DFT code warned of large_rpa_mesh_correction.", "r²SCAN+rVV10": 0.297, "r²SCAN": 0.114, "rev-vdW-DF2": 0.213, "RPBE+D4": 0.362, "RPA": 0.144}, {"member": "Ir(111) under a silica sheet that faces it with 4 hydroxyl groups", "note": "In RPBE+D4 the DFT code warned of dispersion_reference_change. In RPA the DFT code warned of large_rpa_mesh_correction.", "r²SCAN+rVV10": 0.348, "r²SCAN": 0.097, "rev-vdW-DF2": 0.226, "RPBE+D4": 0.406, "RPA": 0.188}, {"member": "Mo(110) under a silica sheet that faces it with 4 hydroxyl groups", "note": "In RPBE+D4 the DFT code warned of dispersion_reference_change. In RPA the DFT code warned of large_rpa_mesh_correction.", "r²SCAN+rVV10": 0.417, "r²SCAN": 0.194, "rev-vdW-DF2": 0.329, "RPBE+D4": 0.421, "RPA": 0.253}, {"member": "Rh(111) under a silica sheet that faces it with 4 hydroxyl groups", "note": "In r²SCAN+rVV10 one of the cells is magnetic, with 18.4 μB in all. In r²SCAN one of the cells is magnetic, with 18.6 μB in all. In RPBE+D4 the DFT code warned of dispersion_reference_change. In RPA the DFT code warned of large_rpa_mesh_correction.", "r²SCAN+rVV10": 0.366, "r²SCAN": 0.121, "rev-vdW-DF2": 0.253, "RPBE+D4": 0.47, "RPA": 0.194}, {"member": "Ru(0001) under a silica sheet that faces it with 4 hydroxyl groups", "note": "In RPBE+D4 the DFT code warned of dispersion_reference_change. In RPA the DFT code warned of large_rpa_mesh_correction.", "r²SCAN+rVV10": 0.39, "r²SCAN": 0.143, "rev-vdW-DF2": 0.274, "RPBE+D4": 0.374, "RPA": 0.215}], "agreement": {"margin": 0.01, "all methods": {"on_each_member's_sign": {"agree": 5, "disagree": 0}, "on_each_pair's_order": {"agree": 4, "disagree": 4, "too_close_to_tell": 2}}, "r²SCAN against r²SCAN+rVV10": {"on_each_member's_sign": {"agree": 5, "disagree": 0}, "on_each_pair's_order": {"agree": 8, "disagree": 1, "too_close_to_tell": 1}, "mean_difference": -0.23, "mean_absolute_difference_as_percent_of_the_mean_size": 63.2, "mean_absolute_difference_in_changes_between_members_as_percent_of_their_mean_size": 56.7}, "rev-vdW-DF2 against r²SCAN+rVV10": {"on_each_member's_sign": {"agree": 5, "disagree": 0}, "on_each_pair's_order": {"agree": 10, "disagree": 0}, "mean_difference": -0.105, "mean_absolute_difference_as_percent_of_the_mean_size": 28.8, "mean_absolute_difference_in_changes_between_members_as_percent_of_their_mean_size": 36.9}, "RPBE+D4 against r²SCAN+rVV10": {"on_each_member's_sign": {"agree": 5, "disagree": 0}, "on_each_pair's_order": {"agree": 7, "disagree": 3}, "mean_difference": 0.043, "mean_absolute_difference_as_percent_of_the_mean_size": 13.6, "mean_absolute_difference_in_changes_between_members_as_percent_of_their_mean_size": 106.7}, "RPA against r²SCAN+rVV10": {"on_each_member's_sign": {"agree": 5, "disagree": 0}, "on_each_pair's_order": {"agree": 9, "disagree": 0, "too_close_to_tell": 1}, "mean_difference": -0.165, "mean_absolute_difference_as_percent_of_the_mean_size": 45.3, "mean_absolute_difference_in_changes_between_members_as_percent_of_their_mean_size": 19.9}}}]}